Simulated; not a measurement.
{"material": "amorphous Be₀.₅Si₀.₅O₁.₂₉N₀.₁₄ on Si", "family": "amorphous insulators on silicon, germanium and other cubic channels", "design": {"channel": "Si", "host": "Be", "guest": "Si", "share": 0.5, "nitrogen": 0.1}, "what": "one periodic stack of amorphous Be₀.₅Si₀.₅O₁.₂₉N₀.₁₄ and Si(001), with two interfaces", "formula": "Be30N10O91Si118", "method": "A stack is periodic, with two abrupt interfaces on Si(001), and has no native oxide, interlayer, hydrogen or fixed charge. The insulator has just enough extra anions to take the electrons of the faces' cut bonds. The insulator was melted and quenched between the faces by the learned potential PET-MAD, with every mass set to 25 u, under restraints that keep the channel whole, its back bonds free of anions, the anions apart and the film unpolarised. Then r²SCAN relaxed it for up to about eight steps at one k-point, with the channel's inner planes held, and lined up the two sides by the potentials at their atoms. The insulator's edges are medians over 6 cells of the glass alone, which PET-MAD quenched and r²SCAN relaxed. They are from PBE0 with 1/ε∞ of exact exchange, in one snapshot of PET-MAD's zero-point and 300 K vibrations. The channel's edges are HSE06's at r²SCAN's lattice, with the valence edge raised as spin–orbit coupling raises r²SCAN's. The code is our DFT code, but for the channel's lattice and spin–orbit shift and the glass's ε∞, which are VASP's.", "check_against_measurements": {"summary": "This method failed its check, against internal photoemission from one group on 12 channels and photoemission from seven groups on silicon. Between channels, a change in the insulator's conduction edge over the channel's valence edge was 0.68 eV off (root mean square), where 0.5 was allowed and predicting no change gives 0.70. A change of insulator was 0.69 eV off for electrons, against 0.64, and 0.87 for holes, against 0.92. Without silica, both were about twice as far off as predicting no change. Against internal photoemission, the conduction edges of insulators other than silica lay 0.5 eV too low on silicon, on average, and 0.5 eV too high on germanium. Barriers for holes were 0.7 eV too high on average, and Al₂O₃'s and HfO₂'s on silicon 0.9 to 2.3 eV too high. Nine of the alloy channels weren't compared, SiGe among them. The channel's gap, which the barrier for electrons subtracts, is unchecked, as are the density, the permittivity and the bonds.", "properties": {}}, "caveats": ["The potential feels no long-range field, and it sets where the ions near the interface end up, and so the interface's dipole. Melting eight pairs again in r²SCAN moved their mean barriers by up to 0.7 eV, and the standard errors leave that out.", "A stack has a gap if r²SCAN gives it over 0.3 eV at its one k-point. The others are averaged in, and the mean is unsound if they are the majority.", "By our own rule, a cell is partly crystallised if its cations' strongest Bragg peak is over half a perfect crystal's. Glassy ones have 0.15 to 0.4 of it, and some lie between.", "The hybrid's gaps of these glasses can miss those of real films by about 2 eV either way. Silica's is 9.9 eV against a measured 8.9 (Afanas'ev and Stesmans, 2000)."], "against_photoemission": "This very pair wasn't compared. In the check's Si₀.₆Hf₀.₄O₂ on Si, the insulator's conduction edge over the channel's valence edge is 0.28 eV above one group's measured value, and the barrier for holes is 1.22 eV above one group's measured value. In the check's SiO₂ on Si, the insulator's conduction edge over the channel's valence edge is 0.11 eV below the median of 3 series of measurements (whose values span 0.2 eV), and the barrier for holes is 1.13 eV above the median of 5 series of measurements (whose values span 0.5 eV). Nitrogen moves the valence edge, and this design may miss by another amount.", "this_stack": {"electron_barrier_ev": 2.134, "hole_barrier_ev": 5.028, "r2scan_gap_at_one_k_point_ev": 1.252}, "mean_of_all_stacks": {"electron_barrier_ev": 2.54, "hole_barrier_ev": 4.624, "percent_with_a_gap": 90.0}, "partly_crystallised": false, "strongest_bragg_peak_of_the_cations": 0.199, "mean_atom_of_the_channel_faces": {"bonds_to_insulator_anions": 2.0, "bonds_to_insulator_cations": 0.062, "bonds_along_the_face": 0.0, "share_with_under_four_bonds": 0.0}, "largest_force_left_ev_angstrom": 0.552, "quench_ps": 13.8, "structure_from_learned_potential": {"lattice_angstrom": [[10.88, 0.0, 0.0], [0.0, 10.88, 0.0], [0.0, 0.0, 31.749]], "sites_fractional": [["Si", 0.0097, 0.0171, 0.4246], ["Si", 0.223, 0.2235, 0.4262], ["Si", 0.9563, 0.4777, 0.4333], ["Si", 0.2583, 0.7598, 0.4235], ["Si", 0.4667, 0.961, 0.4211], ["Si", 0.7606, 0.2598, 0.4211], ["Si", 0.4984, 0.5128, 0.432], ["Si", 0.6827, 0.7171, 0.43], ["Si", 0.115, 0.3785, 0.3897], ["Si", 0.3672, 0.1201, 0.3846], ["Si", 0.1177, 0.8726, 0.3842], ["Si", 0.3674, 0.6157, 0.3837], ["Si", 0.6148, 0.3799, 0.3865], ["Si", 0.8715, 0.121, 0.3807], ["Si", 0.6099, 0.8594, 0.3797], ["Si", 0.8536, 0.6244, 0.391], ["Si", 0.0003, 0.2513, 0.3423], ["Si", 0.2446, 0.9957, 0.3414], ["Si", 0.9881, 0.7445, 0.3452], ["Si", 0.2419, 0.4926, 0.3432], ["Si", 0.4958, 0.2493, 0.3438], ["Si", 0.7442, 0.9915, 0.3419], ["Si", 0.4886, 0.7368, 0.3392], ["Si", 0.7451, 0.4984, 0.3432], ["Si", 0.125, 0.125, 0.2998], ["Si", 0.375, 0.375, 0.2998], ["Si", 0.125, 0.625, 0.2998], ["Si", 0.375, 0.875, 0.2998], ["Si", 0.625, 0.125, 0.2998], ["Si", 0.875, 0.375, 0.2998], ["Si", 0.625, 0.625, 0.2998], ["Si", 0.875, 0.875, 0.2998], ["Si", 0.0, 0.0, 0.257], ["Si", 0.25, 0.25, 0.257], ["Si", 0.0, 0.5, 0.257], ["Si", 0.25, 0.75, 0.257], ["Si", 0.5, 0.0, 0.257], ["Si", 0.75, 0.25, 0.257], ["Si", 0.5, 0.5, 0.257], ["Si", 0.75, 0.75, 0.257], ["Si", 0.125, 0.375, 0.2142], ["Si", 0.375, 0.125, 0.2142], ["Si", 0.125, 0.875, 0.2142], ["Si", 0.375, 0.625, 0.2142], ["Si", 0.625, 0.375, 0.2142], ["Si", 0.875, 0.125, 0.2142], ["Si", 0.625, 0.875, 0.2142], ["Si", 0.875, 0.625, 0.2142], ["Si", 0.0, 0.25, 0.1713], ["Si", 0.25, 0.0, 0.1713], ["Si", 0.0, 0.75, 0.1713], ["Si", 0.25, 0.5, 0.1713], ["Si", 0.5, 0.25, 0.1713], ["Si", 0.75, 0.0, 0.1713], ["Si", 0.5, 0.75, 0.1713], ["Si", 0.75, 0.5, 0.1713], ["Si", 0.125, 0.125, 0.1285], ["Si", 0.375, 0.375, 0.1285], ["Si", 0.125, 0.625, 0.1285], ["Si", 0.375, 0.875, 0.1285], ["Si", 0.625, 0.125, 0.1285], ["Si", 0.875, 0.375, 0.1285], ["Si", 0.625, 0.625, 0.1285], ["Si", 0.875, 0.875, 0.1285], ["Si", 0.0047, 0.0002, 0.0884], ["Si", 0.2539, 0.2488, 0.0829], ["Si", 0.0038, 0.4988, 0.0818], ["Si", 0.2521, 0.7484, 0.0843], ["Si", 0.4992, 0.0016, 0.0839], ["Si", 0.752, 0.252, 0.0846], ["Si", 0.5008, 0.4992, 0.0857], ["Si", 0.7559, 0.747, 0.0859], ["Si", 0.1385, 0.3782, 0.0374], ["Si", 0.3805, 0.1246, 0.0366], ["Si", 0.1302, 0.8845, 0.0444], ["Si", 0.3812, 0.6244, 0.0414], ["Si", 0.6263, 0.3782, 0.0412], ["Si", 0.8948, 0.1341, 0.0462], ["Si", 0.6363, 0.8798, 0.0449], ["Si", 0.8801, 0.6311, 0.0384], ["Si", 0.0299, 0.2324, 0.996], ["Si", 0.2304, 0.0183, 0.9947], ["Si", 0.9883, 0.7883, 0.9995], ["Si", 0.2907, 0.4813, 0.9928], ["Si", 0.4937, 0.2693, 0.9945], ["Si", 0.7872, 0.9919, 0.0071], ["Si", 0.5271, 0.741, 0.0034], ["Si", 0.7198, 0.5326, 0.9995], ["Be", 0.951, 0.1141, 0.6277], ["O", 0.3333, 0.1736, 0.7411], ["Si", 0.353, 0.4806, 0.7379], ["Si", 0.1454, 0.334, 0.776], ["O", 0.4668, 0.4199, 0.8541], ["Be", 0.1279, 0.8797, 0.9328], ["Si", 0.0224, 0.7892, 0.5582], ["O", 0.1868, 0.0744, 0.6869], ["Si", 0.6385, 0.9031, 0.4907], ["Be", 0.3377, 0.866, 0.627], ["O", 0.6194, 0.6349, 0.9834], ["Be", 0.6744, 0.1434, 0.5021], ["Be", 0.3904, 0.7724, 0.8561], ["O", 0.7318, 0.8112, 0.4674], ["Be", 0.3874, 0.3471, 0.8208], ["O", 0.8559, 0.8899, 0.6789], ["O", 0.3985, 0.8017, 0.5871], ["O", 0.7355, 0.1154, 0.7988], ["O", 0.424, 0.5429, 0.5861], ["O", 0.8051, 0.5307, 0.5551], ["Be", 0.9746, 0.4485, 0.686], ["O", 0.3533, 0.6213, 0.7211], ["O", 0.2349, 0.4769, 0.5078], ["N", 0.0865, 0.2113, 0.7503], ["Si", 0.8857, 0.9958, 0.512], ["O", 0.8691, 0.359, 0.4281], ["Be", 0.0293, 0.1586, 0.5562], ["O", 0.4399, 0.4252, 0.4689], ["Si", 0.68, 0.1501, 0.9311], ["Be", 0.1791, 0.1447, 0.4932], ["O", 0.7613, 0.6839, 0.7103], ["O", 0.018, 0.2067, 0.6008], ["O", 0.4867, 0.6644, 0.8463], ["O", 0.4062, 0.4725, 0.7859], ["Si", 0.9811, 0.8512, 0.6507], ["N", 0.1279, 0.6324, 0.8802], ["O", 0.3217, 0.8399, 0.8208], ["O", 0.437, 0.3985, 0.7046], ["O", 0.3906, 0.3714, 0.981], ["O", 0.6881, 0.5333, 0.8728], ["Si", 0.4612, 0.1624, 0.7669], ["Be", 0.7676, 0.4603, 0.9069], ["Si", 0.0494, 0.7591, 0.864], ["Be", 0.58, 0.2774, 0.622], ["N", 0.9841, 0.753, 0.6084], ["O", 0.0688, 0.7787, 0.9575], ["Si", 0.9472, 0.524, 0.5339], ["O", 0.4556, 0.9114, 0.8873], ["Si", 0.9062, 0.4418, 0.7734], ["Si", 0.7501, 0.9699, 0.8027], ["O", 0.9154, 0.6735, 0.8669], ["Be", 0.8161, 0.8129, 0.7246], ["Be", 0.4495, 0.8903, 0.5514], ["Si", 0.7919, 0.0352, 0.6849], ["O", 0.7229, 0.1987, 0.4639], ["Be", 0.9607, 0.8404, 0.7898], ["N", 0.9072, 0.4337, 0.8822], ["O", 0.0863, 0.8175, 0.8152], ["O", 0.6456, 0.9994, 0.6894], ["O", 0.0215, 0.6567, 0.5351], ["Si", 0.5793, 0.3518, 0.7086], ["O", 0.2369, 0.3036, 0.8166], ["O", 0.323, 0.7444, 0.9026], ["O", 0.8644, 0.0981, 0.722], ["O", 0.831, 0.5514, 0.7962], ["O", 0.4716, 0.8238, 0.9651], ["O", 0.4808, 0.1928, 0.6066], ["Be", 0.8667, 0.6362, 0.7453], ["Be", 0.0662, 0.0476, 0.8697], ["Be", 0.4464, 0.5406, 0.8283], ["O", 0.1251, 0.1218, 0.9818], ["Si", 0.3442, 0.6606, 0.5768], ["Si", 0.743, 0.4668, 0.5969], ["O", 0.6381, 0.918, 0.8303], ["O", 0.0338, 0.4137, 0.7964], ["O", 0.6097, 0.3936, 0.5897], ["O", 0.3967, 0.3172, 0.5448], ["O", 0.1884, 0.0506, 0.8384], ["Be", 0.1595, 0.0211, 0.6472], ["O", 0.1535, 0.1015, 0.5394], ["O", 0.9222, 0.1277, 0.5286], ["O", 0.7319, 0.0021, 0.5127], ["O", 0.9155, 0.8805, 0.5417], ["Be", 0.2376, 0.6341, 0.9143], ["O", 0.0849, 0.7655, 0.6744], ["O", 0.0126, 0.4138, 0.5581], ["Be", 0.2748, 0.1682, 0.8272], ["O", 0.0433, 0.5253, 0.6514], ["O", 0.1966, 0.9764, 0.762], ["Si", 0.5877, 0.9342, 0.7319], ["O", 0.5139, 0.8092, 0.7282], ["O", 0.8857, 0.9309, 0.8146], ["Si", 0.7081, 0.255, 0.7866], ["Be", 0.6064, 0.4175, 0.8527], ["Si", 0.2081, 0.9205, 0.809], ["O", 0.5765, 0.1724, 0.531], ["O", 0.1191, 0.1113, 0.4462], ["O", 0.021, 0.9897, 0.6349], ["O", 0.258, 0.5468, 0.9498], ["O", 0.6613, 0.4763, 0.713], ["N", 0.5837, 0.256, 0.7514], ["Si", 0.9989, 0.5599, 0.8982], ["Si", 0.9211, 0.2742, 0.9029], ["N", 0.9672, 0.2998, 0.9534], ["Be", 0.4735, 0.4211, 0.5742], ["Be", 0.2459, 0.6113, 0.4974], ["O", 0.248, 0.9743, 0.613], ["Si", 0.09, 0.6567, 0.6357], ["O", 0.7672, 0.2503, 0.9062], ["Si", 0.2347, 0.9887, 0.5613], ["N", 0.5646, 0.6392, 0.4568], ["Be", 0.4876, 0.7, 0.4987], ["O", 0.5417, 0.6523, 0.67], ["O", 0.7335, 0.5619, 0.6362], ["O", 0.7211, 0.9013, 0.7551], ["Si", 0.6065, 0.9093, 0.8802], ["Si", 0.331, 0.37, 0.4995], ["O", 0.6504, 0.0398, 0.8989], ["Be", 0.6067, 0.662, 0.8742], ["N", 0.2692, 0.2459, 0.4766], ["O", 0.5448, 0.8241, 0.5207], ["O", 0.3617, 0.8641, 0.4392], ["O", 0.1959, 0.6849, 0.461], ["O", 0.3528, 0.8112, 0.6684], ["O", 0.4202, 0.1898, 0.8158], ["O", 0.2143, 0.6555, 0.6041], ["O", 0.9393, 0.9647, 0.4659], ["O", 0.1543, 0.8644, 0.5484], ["O", 0.9224, 0.3122, 0.6854], ["O", 0.6435, 0.2892, 0.6659], ["Be", 0.8266, 0.5524, 0.8463], ["O", 0.9472, 0.5045, 0.4832], ["O", 0.9895, 0.5551, 0.9483], ["Si", 0.4555, 0.1659, 0.5575], ["O", 0.5533, 0.9924, 0.4624], ["O", 0.3571, 0.6743, 0.5234], ["O", 0.8321, 0.3545, 0.6123], ["O", 0.7483, 0.0831, 0.969], ["O", 0.9331, 0.5135, 0.7286], ["O", 0.6543, 0.7779, 0.8952], ["O", 0.2159, 0.4248, 0.7418], ["O", 0.5598, 0.2201, 0.9504], ["O", 0.7716, 0.4668, 0.9559], ["O", 0.5085, 0.0235, 0.7605], ["Be", 0.9197, 0.4393, 0.9579], ["Be", 0.9666, 0.3388, 0.5946], ["Si", 0.3751, 0.8623, 0.9291], ["O", 0.8164, 0.1218, 0.6433], ["Si", 0.4344, 0.7234, 0.6966], ["Si", 0.6741, 0.5955, 0.6821], ["O", 0.9921, 0.1625, 0.8799], ["O", 0.8345, 0.3116, 0.7638], ["O", 0.9213, 0.7658, 0.7529], ["O", 0.8762, 0.8851, 0.9877], ["Be", 0.9429, 0.2192, 0.7263], ["N", 0.2577, 0.9477, 0.947], ["Be", 0.8096, 0.2781, 0.6562], ["N", 0.3818, 0.0243, 0.5466], ["O", 0.0631, 0.8971, 0.8877], ["O", 0.6836, 0.3377, 0.8261], ["Si", 0.1955, 0.1086, 0.7349]]}, "structure_after_r2scan": {"lattice_angstrom": [[10.88, 0.0, 0.0], [0.0, 10.88, 0.0], [0.0, 0.0, 31.749]], "sites_fractional": [["Si", 0.0147, 0.0197, 0.425], ["Si", 0.2266, 0.2277, 0.4265], ["Si", 0.9561, 0.4759, 0.4334], ["Si", 0.2617, 0.7629, 0.425], ["Si", 0.468, 0.9631, 0.422], ["Si", 0.7582, 0.2643, 0.4251], ["Si", 0.5026, 0.5173, 0.4323], ["Si", 0.6868, 0.7202, 0.4302], ["Si", 0.1148, 0.38, 0.3901], ["Si", 0.3697, 0.1225, 0.3852], ["Si", 0.12, 0.8738, 0.3851], ["Si", 0.3677, 0.6177, 0.3849], ["Si", 0.619, 0.3834, 0.3872], ["Si", 0.868, 0.1229, 0.3841], ["Si", 0.6109, 0.8615, 0.3804], ["Si", 0.8545, 0.6233, 0.3915], ["Si", 0.9982, 0.2502, 0.3432], ["Si", 0.2466, 0.997, 0.3417], ["Si", 0.9899, 0.7451, 0.3453], ["Si", 0.2431, 0.4942, 0.3433], ["Si", 0.4988, 0.2515, 0.3439], ["Si", 0.7457, 0.9932, 0.3424], ["Si", 0.4897, 0.7377, 0.3396], ["Si", 0.7467, 0.4992, 0.3428], ["Si", 0.125, 0.125, 0.2998], ["Si", 0.375, 0.375, 0.2998], ["Si", 0.125, 0.625, 0.2998], ["Si", 0.375, 0.875, 0.2998], ["Si", 0.625, 0.125, 0.2998], ["Si", 0.875, 0.375, 0.2998], ["Si", 0.625, 0.625, 0.2998], ["Si", 0.875, 0.875, 0.2998], ["Si", 0.0, 0.0, 0.257], ["Si", 0.25, 0.25, 0.257], ["Si", 0.0, 0.5, 0.257], ["Si", 0.25, 0.75, 0.257], ["Si", 0.5, 0.0, 0.257], ["Si", 0.75, 0.25, 0.257], ["Si", 0.5, 0.5, 0.257], ["Si", 0.75, 0.75, 0.257], ["Si", 0.125, 0.375, 0.2142], ["Si", 0.375, 0.125, 0.2142], ["Si", 0.125, 0.875, 0.2142], ["Si", 0.375, 0.625, 0.2142], ["Si", 0.625, 0.375, 0.2142], ["Si", 0.875, 0.125, 0.2142], ["Si", 0.625, 0.875, 0.2142], ["Si", 0.875, 0.625, 0.2142], ["Si", 0.0, 0.25, 0.1713], ["Si", 0.25, 0.0, 0.1713], ["Si", 0.0, 0.75, 0.1713], ["Si", 0.25, 0.5, 0.1713], ["Si", 0.5, 0.25, 0.1713], ["Si", 0.75, 0.0, 0.1713], ["Si", 0.5, 0.75, 0.1713], ["Si", 0.75, 0.5, 0.1713], ["Si", 0.125, 0.125, 0.1285], ["Si", 0.375, 0.375, 0.1285], ["Si", 0.125, 0.625, 0.1285], ["Si", 0.375, 0.875, 0.1285], ["Si", 0.625, 0.125, 0.1285], ["Si", 0.875, 0.375, 0.1285], ["Si", 0.625, 0.625, 0.1285], ["Si", 0.875, 0.875, 0.1285], ["Si", 0.0048, 0.0003, 0.089], ["Si", 0.2544, 0.2493, 0.0837], ["Si", 0.0046, 0.4988, 0.0828], ["Si", 0.2518, 0.749, 0.0851], ["Si", 0.4999, 0.0014, 0.0849], ["Si", 0.7527, 0.2509, 0.0856], ["Si", 0.4996, 0.4998, 0.0864], ["Si", 0.7566, 0.747, 0.0867], ["Si", 0.1396, 0.3805, 0.0387], ["Si", 0.3831, 0.1266, 0.0383], ["Si", 0.132, 0.8857, 0.0455], ["Si", 0.3804, 0.6263, 0.0422], ["Si", 0.6273, 0.3781, 0.0433], ["Si", 0.8957, 0.1356, 0.0471], ["Si", 0.6369, 0.8803, 0.0464], ["Si", 0.8848, 0.6333, 0.0399], ["Si", 0.0319, 0.2346, 0.9983], ["Si", 0.2327, 0.0221, 0.9978], ["Si", 0.9913, 0.791, 0.0007], ["Si", 0.2904, 0.4836, 0.9946], ["Si", 0.4942, 0.273, 0.9968], ["Si", 0.7885, 0.9909, 0.0099], ["Si", 0.5294, 0.7405, 0.0057], ["Si", 0.7229, 0.5331, 0.004], ["Be", 0.9553, 0.1209, 0.6269], ["O", 0.3404, 0.1839, 0.7418], ["Si", 0.3596, 0.4893, 0.7393], ["Si", 0.1501, 0.3422, 0.776], ["O", 0.4605, 0.419, 0.8561], ["Be", 0.1361, 0.8851, 0.9354], ["Si", 0.028, 0.7981, 0.559], ["O", 0.1956, 0.0781, 0.6883], ["Si", 0.6451, 0.9077, 0.4901], ["Be", 0.3427, 0.8692, 0.6274], ["O", 0.6224, 0.6338, 0.9868], ["Be", 0.6771, 0.1477, 0.5061], ["Be", 0.3911, 0.7765, 0.8593], ["O", 0.7379, 0.8135, 0.4681], ["Be", 0.3867, 0.3529, 0.8208], ["O", 0.8622, 0.9028, 0.6803], ["O", 0.4075, 0.8053, 0.5885], ["O", 0.736, 0.1263, 0.8025], ["O", 0.4266, 0.5436, 0.5884], ["O", 0.8092, 0.5367, 0.5551], ["Be", 0.9832, 0.4557, 0.687], ["O", 0.3626, 0.6306, 0.7235], ["O", 0.2469, 0.4793, 0.5114], ["N", 0.0928, 0.2189, 0.7506], ["Si", 0.8933, 0.0023, 0.5119], ["O", 0.8744, 0.3522, 0.4365], ["Be", 0.0354, 0.1656, 0.5551], ["O", 0.4472, 0.4286, 0.4698], ["Si", 0.679, 0.1488, 0.9341], ["Be", 0.184, 0.1473, 0.4931], ["O", 0.7765, 0.6964, 0.7064], ["O", 0.0214, 0.213, 0.5999], ["O", 0.4858, 0.6652, 0.8496], ["O", 0.4104, 0.4775, 0.7876], ["Si", 0.9869, 0.8612, 0.652], ["N", 0.1287, 0.6344, 0.8797], ["O", 0.3248, 0.8456, 0.8231], ["O", 0.4453, 0.4087, 0.7064], ["O", 0.3908, 0.3738, 0.983], ["O", 0.6741, 0.5237, 0.8798], ["Si", 0.4674, 0.1734, 0.7679], ["Be", 0.7665, 0.4685, 0.9131], ["Si", 0.0554, 0.7692, 0.8673], ["Be", 0.5824, 0.2864, 0.6242], ["N", 0.9927, 0.7637, 0.6099], ["O", 0.0726, 0.7837, 0.9585], ["Si", 0.9518, 0.5323, 0.5332], ["O", 0.4577, 0.9073, 0.8888], ["Si", 0.9105, 0.455, 0.7755], ["Si", 0.7533, 0.9793, 0.8049], ["O", 0.9196, 0.7028, 0.8741], ["Be", 0.819, 0.8274, 0.7266], ["Be", 0.4581, 0.8943, 0.5523], ["Si", 0.7977, 0.0466, 0.6858], ["O", 0.701, 0.218, 0.4681], ["Be", 0.9655, 0.8478, 0.792], ["N", 0.8976, 0.4366, 0.8843], ["O", 0.0899, 0.8295, 0.8174], ["O", 0.6513, 0.0103, 0.6904], ["O", 0.0235, 0.6652, 0.5371], ["Si", 0.5879, 0.3639, 0.7104], ["O", 0.2404, 0.3093, 0.8167], ["O", 0.3192, 0.7476, 0.9054], ["O", 0.8668, 0.1096, 0.7235], ["O", 0.829, 0.5417, 0.8039], ["O", 0.4764, 0.8211, 0.9664], ["O", 0.4763, 0.2067, 0.6108], ["Be", 0.8947, 0.6563, 0.7333], ["Be", 0.0744, 0.0554, 0.8728], ["Be", 0.4455, 0.5431, 0.8313], ["O", 0.1265, 0.1237, 0.984], ["Si", 0.3522, 0.6642, 0.5777], ["Si", 0.7482, 0.4727, 0.5966], ["O", 0.6435, 0.9232, 0.8323], ["O", 0.0406, 0.4233, 0.7963], ["O", 0.615, 0.3993, 0.5912], ["O", 0.4107, 0.3172, 0.5444], ["O", 0.1954, 0.0592, 0.8404], ["Be", 0.1667, 0.0284, 0.648], ["O", 0.1598, 0.1059, 0.5403], ["O", 0.9285, 0.1366, 0.5272], ["O", 0.7405, 0.0074, 0.511], ["O", 0.9227, 0.8948, 0.5452], ["Be", 0.2336, 0.6337, 0.9155], ["O", 0.0874, 0.7742, 0.6769], ["O", 0.0166, 0.4229, 0.5583], ["Be", 0.2791, 0.1746, 0.8284], ["O", 0.0503, 0.5369, 0.6538], ["O", 0.2059, 0.9874, 0.7643], ["Si", 0.593, 0.9454, 0.7326], ["O", 0.52, 0.8201, 0.7291], ["O", 0.8899, 0.9419, 0.8151], ["Si", 0.7156, 0.2666, 0.789], ["Be", 0.5974, 0.4127, 0.8593], ["Si", 0.2129, 0.9283, 0.8112], ["O", 0.5978, 0.1617, 0.543], ["O", 0.123, 0.1155, 0.447], ["O", 0.0272, 1.0, 0.6368], ["O", 0.2554, 0.5469, 0.9513], ["O", 0.6702, 0.4891, 0.714], ["N", 0.5906, 0.2707, 0.7545], ["Si", 0.9895, 0.5749, 0.8968], ["Si", 0.922, 0.2781, 0.9061], ["N", 0.971, 0.3061, 0.9559], ["Be", 0.4785, 0.4234, 0.5744], ["Be", 0.2569, 0.6122, 0.4984], ["O", 0.2519, 0.9772, 0.6141], ["Si", 0.0969, 0.667, 0.6368], ["O", 0.7702, 0.244, 0.9092], ["Si", 0.2415, 0.9937, 0.562], ["N", 0.5693, 0.6429, 0.4579], ["Be", 0.4952, 0.7062, 0.499], ["O", 0.5498, 0.6629, 0.6714], ["O", 0.7393, 0.5683, 0.636], ["O", 0.7252, 0.9119, 0.7565], ["Si", 0.6088, 0.9084, 0.8822], ["Si", 0.3394, 0.3714, 0.4997], ["O", 0.6475, 0.0388, 0.9021], ["Be", 0.6069, 0.6603, 0.8771], ["N", 0.2743, 0.2488, 0.4773], ["O", 0.5532, 0.8303, 0.5217], ["O", 0.3648, 0.867, 0.4419], ["O", 0.204, 0.6886, 0.4638], ["O", 0.3575, 0.8178, 0.6696], ["O", 0.4248, 0.1975, 0.8167], ["O", 0.2222, 0.6642, 0.6063], ["O", 0.9527, 0.9624, 0.4677], ["O", 0.162, 0.8688, 0.5496], ["O", 0.9284, 0.3221, 0.6869], ["O", 0.6497, 0.2988, 0.668], ["Be", 0.7957, 0.4788, 0.846], ["O", 0.9552, 0.5173, 0.4828], ["O", 0.9864, 0.5624, 0.9471], ["Si", 0.464, 0.1688, 0.5615], ["O", 0.556, 0.9965, 0.4634], ["O", 0.3667, 0.6785, 0.5249], ["O", 0.8385, 0.3626, 0.6133], ["O", 0.7422, 0.0818, 0.9728], ["O", 0.9409, 0.5239, 0.7302], ["O", 0.6566, 0.777, 0.8968], ["O", 0.2224, 0.4339, 0.7424], ["O", 0.5601, 0.224, 0.9523], ["O", 0.7754, 0.4657, 0.9608], ["O", 0.5162, 0.035, 0.7618], ["Be", 0.9256, 0.4467, 0.9612], ["Be", 0.9697, 0.3446, 0.5933], ["Si", 0.3773, 0.8625, 0.9317], ["O", 0.8227, 0.1324, 0.6442], ["Si", 0.4412, 0.7324, 0.6977], ["Si", 0.6825, 0.605, 0.6815], ["O", 0.9976, 0.1698, 0.8823], ["O", 0.8411, 0.3213, 0.766], ["O", 0.9283, 0.7783, 0.753], ["O", 0.8774, 0.8862, 0.9894], ["Be", 0.9499, 0.2279, 0.7272], ["N", 0.2649, 0.9514, 0.9506], ["Be", 0.8176, 0.2876, 0.6569], ["N", 0.3896, 0.0291, 0.5496], ["O", 0.076, 0.9085, 0.8902], ["O", 0.6949, 0.353, 0.8299], ["Si", 0.2029, 0.1164, 0.7359]]}, "definitions": "The barrier for holes is the channel's valence edge less the insulator's, and that for electrons is the insulator's conduction edge less the channel's. By our own rule, the glass's valence edge passes over one filled level for every 20 anions, which in oxides usually puts it 0.2 to 0.7 eV under the highest, and with nitrogen can put it further. Its conduction edge passes over up to as many empty levels that are spread over fewer than ten atoms.", "run_times": ["r²SCAN and HSE06 on the channel's crystal in our DFT code (8 atoms): 26 s on 16 vCPUs (Intel Xeon).", "melt, quench and vibrations of the glass with PET-MAD, 6 runs (131 atoms): 1,897 to 3,023 s each on 4 vCPUs (AMD EPYC, Intel Xeon).", "r²SCAN relaxation of the glass in our DFT code, 6 runs (131 atoms): 101 to 487 s each on 16 vCPUs (AMD EPYC, Intel Xeon).", "levels of the glass in our DFT code, once with HSE06 and twice with dielectric-dependent PBE0, 6 runs (131 atoms): 268 to 465 s each on 16 vCPUs (AMD EPYC, Intel Xeon).", "melt and quench of the insulator on the channel with PET-MAD, 10 runs (249 atoms): 627 to 3,431 s each on 16 vCPUs (AMD EPYC, Intel Xeon).", "r²SCAN relaxation of the stack in our DFT code, 10 runs (249 atoms): 78 to 271 s each on 16 vCPUs (AMD EPYC, Intel Xeon)."]}